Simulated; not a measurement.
{"formula": "Ba(AsF6)2", "space_group": "P1", "property": "point defect", "of": {"defect": "interstitial As"}, "method": {"name": "DD-RSH-CAM supercell at one k-point, with the atoms held where r²SCAN+rVV10 left them after a search in PBEsol, and corrected for its size", "program": "VASP 6.6.1, with our DFT code for the band gap and the permittivities, and pydefect 0.10.1 for the correction"}, "notes": ["Charges from +3 to +1 were calculated, in a supercell of 60 atoms whose images lie 9.8 Å apart. There, at one mean-value k-point, away from Γ, VASP relaxed twelve defect structures with PBEsol, and then, with r²SCAN+rVV10, the best at each charge that the defect held. A relaxation stops, often at its first step in the second functional, once it is predicted to gain under 4 meV more in the first or 8 meV in the second, and that gain is counted. One that runs out of steps may have up to 50 meV left. The size correction (after Kumagai and Oba) uses a static permittivity of 3.8 to 4.9 by axis.", "Only its likeliest places were calculated, so a lower one may have been missed. Only the nearest neighbours are listed, so longer bonds may be left out.", "In our tests on seven alkali halides, DD-RSH-CAM's gap was within 0.45 eV of the measured one in five, and 0.8 and 1.3 eV too wide in the two fluorides. So this gap may be too wide, and levels may lie nearer one edge or both than is given.", "The remaining notes are on the crystal's structure and ground state.", "The gap of a halide in r²SCAN+rVV10 is typically 25 to 35% too narrow, by our tests."], "caution": "Some of these results are doubtful; see the notes after them.", "values": {"host_band_gap_eV": 13.07, "stable_charges": null, "transition_levels": [{"charges": "+3/+1", "above_valence_band_eV": 5.8, "below_conduction_band_eV": 7.27}, {"charges": "+1/0", "above_valence_band_eV": null, "below_conduction_band_eV": null}]}, "structure": {"cell": {"a": 4.907, "b": 5.307, "c": 9.556, "alpha": 76.6, "beta": 74.54, "gamma": 62.52}, "sites": [["Ba", "1a", 0, 0, 0], ["As", "1a", 0.4859, 0.5433, 0.2646], ["As", "1a", 0.9002, 0.6747, 0.7371], ["F", "1a", 0.0508, 0.512, 0.9065], ["F", "1a", 0.1001, 0.8836, 0.7138], ["F", "1a", 0.0845, 0.7476, 0.2861], ["F", "1a", 0.2105, 0.407, 0.652], ["F", "1a", 0.4546, 0.4612, 0.0965], ["F", "1a", 0.4509, 0.2412, 0.3538], ["F", "1a", 0.5191, 0.8523, 0.1496], ["F", "1a", 0.5228, 0.6446, 0.4104], ["F", "1a", 0.5892, 0.9331, 0.8489], ["F", "1a", 0.6913, 0.4653, 0.7942], ["F", "1a", 0.7356, 0.8453, 0.5885], ["F", "1a", 0.8889, 0.3548, 0.2093]], "relaxed_in": "r²SCAN+rVV10", "starting_structure": "a guess, made by putting other elements into another crystal's structure, and relaxing or resizing it with learned potentials"}, "ground_state": {"method": "r²SCAN+rVV10", "program": "our DFT code", "energy_above_hull_meV_per_atom": 0, "magnetic_order": "none"}, "notes_on_the_results": {"notes": ["VASP then ran DD-RSH-CAM on three of the defect's structures and on the perfect cell, with the atoms held. Those are the states that were stable in r²SCAN or might become so, and the hybrid hasn't tested any other charge. The valence-band top is the perfect cell's highest level, moved by r²SCAN's step from its k-point to the true top, and the gap of 13.1 eV is DD-RSH-CAM's by our DFT code. DD-RSH-CAM's share of exact exchange falls from 100% at short range to 49% at long range, which is the inverse of the crystal's electronic permittivity, and is half way between at 0.3 Å.", "The study in r²SCAN has these doubts. No charge more negative than +1 was calculated. The defect may rearrange again to take more carriers, so which of those are stable isn't known. The hybrid ran only on its structures, so a level beside a charge of 0 isn't settled here either.", "As the Fermi level rises through the gap, the defect's charge seems to go from +3 to +1, then 0. (+3/+1) lies 5.80 eV above the valence-band top and 7.27 eV below the conduction-band bottom. It takes more than one electron at once (negative U), and there the charge +2 lies 1.44 eV higher. (+1/0) isn't settled: at a charge of 0, its electron might trap itself in so polar a crystal, and no distortion that would trap it was calculated. It isn't known whether the defect can turn negative.", "Counting from the valence-band top, the study from r²SCAN+rVV10's energies, in HSE06's gap of 8.1 eV, has (+3/+1) at 2.51 eV; (+1/0) not settled. That puts (+3/+1) 5.54 eV below HSE06's conduction-band bottom. Not all of that study's levels are settled.", "At a charge of +3, it has 5 F at 1.83 to 2.10 Å. At a charge of +1, it has 3 F at 1.71 to 1.86 Å, and one F atom has moved 1.1 Å off its site.", "At a charge of +1, DD-RSH-CAM leaves a force of 2.7 eV/Å, net of any in the perfect cell, on an atom, so that state might gain up to some tenths of an eV by relaxing.", "At a charge of +3 and +1 at least one starting structure didn't settle, or rearranged the whole cell, and is left out. The search stops at a charge of +3, though the defect has more electrons to lose. So a level may be missing where the Fermi level is low."], "on_the_method": {"known_error": "This sort of defect wasn't checked systematically, but donors' levels deeper than 0.1 eV were 0.4 eV from measured ones on average, and anion vacancies' 0.2 eV."}}, "run_times": {"this_property": ["Our DFT code, r²SCAN DFPT permittivity and Born charges with their ground state (15 atoms, 60 k-points, further k-points of its own for the field's response): 15 s on 16 vCPUs (AMD EPYC).", "Our DFT code, RPA@r²SCAN dielectric matrix at one q-point with its ground state (15 atoms, 4 k-points, 881 empty bands, 150 eV screening cutoff): 49 s on 16 vCPUs (AMD EPYC).", "Our DFT code, DD-RSH-CAM single point (15 atoms, 24 k-points): 90 s on 16 vCPUs (Intel Xeon).", "Our DFT code, DD-RSH-CAM's screened stand-in single point with band energies (15 atoms, 24 k-points, bands at 2 k-points): 3.3 min on 16 vCPUs (Intel Xeon).", "Our DFT code, r²SCAN single point (15 atoms, 60 k-points): 22 s on 4 vCPUs (AMD EPYC).", "Our DFT code, r²SCAN single point (15 atoms, 192 k-points): 12 s on 16 vCPUs (AMD EPYC).", "Our DFT code, r²SCAN single point with band energies, 2 runs (15 atoms, 60 k-points): 9 s (bands at 52 k-points) and 17 s (bands at 176 k-points) on 16 vCPUs (AMD EPYC).", "Our DFT code, HSE06 single point with band energies (15 atoms, 24 k-points, bands at 2 k-points): 84 s on 16 vCPUs (AMD EPYC).", "Our DFT code, r²SCAN single point with band energies (15 atoms, 96 k-points, bands at 4 k-points): 11 s on 16 vCPUs (AMD EPYC).", "Our DFT code, r²SCAN DFPT Γ-point phonons, permittivity and Born charges with their ground state (15 atoms, 60 k-points, further k-points of its own for the field's response): 45 s on 16 vCPUs (AMD EPYC).", "pydefect, finite-size charge corrections, 18 runs: 2 to 3 s each on 4 vCPUs (AMD EPYC), summing to 41 s.", "Its runs, timed or not, include those on the perfect crystal, and the semilocal search for the defect's structures."]}}